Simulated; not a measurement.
{"formula": "SnF2", "space_group": "Cc", "property": "refractive index and optical absorption", "method": {"name": "r²SCAN+rVV10 by independent particles, moved to HSE06's gap, without excitons, local fields, phonons or spin–orbit coupling", "program": "dft", "known_error": "In our tests on 54 crystals with direct gaps over 1.2 eV, it missed the refractive index measured below the gap by 3% on average, while Abbe numbers were about a quarter too high, and absorption near the edge was often only half the measured."}, "notes": ["Local fields would lower the index and the absorption most for light polarised perpendicular to its chains.", "The onsets rest on HSE06's gap, which is too narrow in such halides, and leave out excitons, which lower a real edge and so take back part of that error. In our tests on five, that gap lay from 1.5 eV under the measured edge of absorption to 0.3 above it.", "The remaining notes are on the crystal's structure and ground state.", "The gap of a halide in r²SCAN+rVV10 is typically 25 to 35% too narrow, by our tests."], "caution": "The crystal's structure or ground state is in some doubt; see the notes after the results.", "structure": {"cell": {"a": 14.056, "b": 5.24, "c": 5.907, "beta": 109.58}, "sites": [["Sn", "4a", 0, 0.2362, 0], ["Sn", "4a", 0.2355, 0.2689, 0.6935], ["F", "4a", 0.0936, 0.0881, 0.5], ["F", "4a", 0.128, 0.3948, 0.8953], ["F", "4a", 0.2576, 0.0974, 0.3615], ["F", "4a", 0.433, 0.3916, 0.1461]], "relaxed_in": "r²SCAN+rVV10", "starting_structure": "a calculated one from the Alexandria database"}, "values": {"refractive_index_at_long_wavelengths": 1.88, "electronic_permittivity": 3.52, "refractive_index_at_589_nm": 1.94, "refractive_index_at_589_nm_by_polarisation": {"at 39° from a": 1.91, "along b": 1.92, "at 20° from c": 2.0}, "birefringence_at_long_wavelengths": 0.073, "birefringence_at_589_nm": 0.089, "abbe_number": 19, "onset_of_direct_absorption_at_1_per_μm_eV": 4.35, "onset_above_band_gap_eV": 0.33, "onset_of_direct_absorption_at_10_per_μm_eV": 4.68, "direct_absorption_at_589_nm_per_μm": 0, "efficiency_of_an_ideal_solar_cell_0.5_μm_thick_by_direct_absorption_percent": 0.0}, "ground_state": {"method": "r²SCAN+rVV10", "program": "dft", "energy_above_hull_meV_per_atom": 38, "magnetic_order": "none"}, "notes_on_the_results": {"notes": ["Every transition is moved up by 0.67 eV, which makes the least direct gap 4.15 eV, as in HSE06. The band gap in HSE06 is 4.02 eV, and without phonons nothing is absorbed between the two.", "The transition across r²SCAN+rVV10's least direct gap, at Γ, is weak: its Kane energy 2|p|²/m is 0.07 eV, as a mean over polarisations. The first transition at that point whose mean Kane energy is 1 eV or more lies 0.88 eV higher.", "Some polarisation reaches 1 per μm at 4.33 eV, and at 4.62 eV all of them do, a spread of 0.28 eV. The first polarisation lies at 9° from c and the last at 31° from a, 88° apart.", "Up to 11 eV, the mean ε₂, smoothed by 0.1 eV, has peaks of 6.9 at 5.5 eV and 2.9 at 8.7 eV.", "The remaining notes are on the crystal's structure and ground state.", "The crystal's relaxation moved far from the starting structure.", "The crystal lies 38 meV per atom above another structure of this formula, one from our own calculations in space group Pbcn.", "Another structure of this formula, a measured one (COD 1523455) in space group C2/c, lies 33 meV per atom below the crystal."]}, "run_times": {"this_property": ["HSE06 single point with band energies (12 atoms, 36 k-points, bands at 1 k-point): 12 s on 16 vCPUs (AMD EPYC).", "r²SCAN+rVV10 single point with independent-particle optics (12 atoms, 100 k-points, 98 bands, k·p interpolation between the k-points): 49 s on 4 vCPUs (AMD EPYC).", "r²SCAN+rVV10 single point with independent-particle optics (12 atoms, 100 k-points, 1 k-point for the optics, 21 empty bands): 42 s on 4 vCPUs (AMD EPYC).", "Together these used 9.3 vCPU-minutes."]}}